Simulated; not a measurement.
{"formula": "FeZrF6", "space_group": "Immm", "property": "Bader charges", "method": {"name": "r²SCAN+U (U = 2.5 eV on Fe), with Bader's analysis of the density", "program": "our DFT code", "known_error": "In our tests on over 100 crystals, our DFT code's and VASP's mean charges of an element differed by 0.01 e in the median, and by about 0.3 e at most, in perchlorates, where our DFT code's match a calculation with all the electrons."}, "notes": ["A Bader charge is not an oxidation state: in a salt it's usually smaller, and in an alloy it also counts how the atoms share the space.", "Our own script averages the atoms' charges, and gives any maximum of the density on a bond between two like atoms of a non-metal or metalloid to those atoms.", "The remaining notes are on the crystal's structure and ground state.", "In our tests on five chlorides and bromides, the gap in r²SCAN with a U was up to 1.5 eV too narrow. We have tested no fluoride, whose gap may be several eV too narrow.", "r²SCAN+U can choose the wrong magnetic order, or give one to a crystal that really has none.", "With a U, an order of the d orbitals can distort a crystal far more than it really does."], "values": {"mean_charges_e": {"Fe": 1.66, "Zr": 2.91, "F": -0.76}, "mean_basin_volumes_Å3": {"Fe": 9.6, "Zr": 9.9, "F": 16.6}}, "structure": {"cell": {"a": 5.681, "b": 5.828, "c": 8.191}, "sites": [["Fe", "2a", 0, 0, 0], ["Zr", "2c", 0.5, 0.5, 0], ["F", "4i", 0, 0, 0.255], ["F", "8n", 0.2492, 0.2553, 0]], "relaxed_in": "r²SCAN+U (U = 2.5 eV on Fe)", "starting_structure": "a calculated one from the Materials Project"}, "ground_state": {"method": "r²SCAN+U", "program": "our DFT code", "energy_above_hull_meV_per_atom": 22, "magnetic_order": "antiferromagnetic"}, "notes_on_the_results": {"notes": ["The basins leave out 12% of the cell, where the density is under 0.001 electrons per bohr³.", "The remaining notes are on the crystal's structure and ground state.", "The crystal's relaxation began in space group Fm-3m with 8 atoms in the primitive cell, and didn't keep that symmetry."]}, "run_times": {"this_property": ["Our DFT code, r²SCAN+U single point with Bader charges (16 atoms, 192 k-points, spin-polarised): 35 s on 16 vCPUs (AMD EPYC)."]}}